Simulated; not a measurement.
{"formula": "C12H23NO6", "space_group": "P1", "property": "effective masses", "method": {"name": "r²SCAN+rVV10 without spin–orbit coupling or phonons, as the bare bands' conductivity masses, averaged over each edge's carriers at 300 K", "program": "The DFT code and BoltzTraP2 26.3.1"}, "notes": ["A carrier's mass is the harmonic mean over directions.", "The distance to the next band is the least at one k-point, among the states within 0.1 eV of the edge.", "A density-of-states mass gives the effective density of states at 300 K, and can lie under the conductivity mass where a band isn't parabolic.", "Values are capped at 50 mₑ. A heavier mass is only rough, and the interpolation's noise can make it far too light.", "Coordinates of k are in the reciprocal axes of the conventional cell.", "The remaining notes are on the crystal's structure and ground state.", "In a crystal of molecules, the gap in r²SCAN+rVV10 was typically 35 to 45% narrower than by G₀W₀ in our tests."], "structure": {"cell": {"a": 5.723, "b": 7.646, "c": 8.489, "alpha": 71.27, "beta": 86.24, "gamma": 85.94}, "sites": [["C", "1a", 0, 0, 0], ["C", "1a", 0.014, 0.4862, 0.8862], ["C", "1a", 0.1794, 0.1764, 0.7284], ["C", "1a", 0.2033, 0.5688, 0.3499], ["C", "1a", 0.2195, 0.2365, 0.3655], ["C", "1a", 0.2895, 0.3738, 0.4471], ["C", "1a", 0.5517, 0.3658, 0.4696], ["C", "1a", 0.6906, 0.9134, 0.2403], ["C", "1a", 0.7432, 0.2409, 0.0434], ["C", "1a", 0.7512, 0.0343, 0.0647], ["C", "1a", 0.7915, 0.8492, 0.5186], ["C", "1a", 0.8824, 0.3248, 0.8774], ["H", "1a", 0.0193, 0.8794, 0.9578], ["H", "1a", 0.0155, 0.5736, 0.3325], ["H", "1a", 0.0293, 0.2301, 0.3718], ["H", "1a", 0.1268, 0.9859, 0.0954], ["H", "1a", 0.2351, 0.6656, 0.4158], ["H", "1a", 0.317, 0.5704, 0.9135], ["H", "1a", 0.2945, 0.098, 0.4257], ["H", "1a", 0.2942, 0.6129, 0.2276], ["H", "1a", 0.2788, 0.2816, 0.2345], ["H", "1a", 0.3988, 0.8385, 0.8551], ["H", "1a", 0.5058, 0.9406, 0.274], ["H", "1a", 0.5924, 0.466, 0.5295], ["H", "1a", 0.5663, 0.3032, 0.0405], ["H", "1a", 0.6171, 0.693, 0.9037], ["H", "1a", 0.6168, 0.2281, 0.5424], ["H", "1a", 0.6418, 0.4032, 0.3467], ["H", "1a", 0.6091, 0.8741, 0.5582], ["H", "1a", 0.6272, 0.0095, 0.9821], ["H", "1a", 0.7117, 0.7666, 0.2487], ["H", "1a", 0.7646, 0.3775, 0.7742], ["H", "1a", 0.8258, 0.7006, 0.5398], ["H", "1a", 0.8328, 0.2609, 0.1455], ["H", "1a", 0.909, 0.8929, 0.5932], ["O", "1a", 0.1595, 0.341, 0.6097], ["O", "1a", 0.2383, 0.4538, 0.9054], ["O", "1a", 0.314, 0.0464, 0.7189], ["O", "1a", 0.4506, 0.7166, 0.931], ["O", "1a", 0.8387, 0.9525, 0.3501], ["O", "1a", 0.9096, 0.6336, 0.8818], ["N", "1a", 0.0316, 0.169, 0.8599]], "relaxed_in": "r²SCAN+rVV10", "starting_structure": "a measured one from the Crystallography Open Database"}, "values": {"electron_mass_mₑ": 32, "electron_masses_by_direction_mₑ": {"along a": 12, "at 4° from b": "over 50", "normal to the ab plane": "over 50"}, "electron_density_of_states_mass_mₑ": 17, "effective_density_of_conduction_states_at_300_K_per_cm3": 1.8e+21, "conduction_bottom_at": "zone-boundary point k = (0, 0.5, 0.5)", "distance_to_the_next_conduction_band_eV": 0.49, "hole_mass_mₑ": 8.3, "hole_masses_by_direction_mₑ": {"at 4° from b": 3.7, "at 15° from the normal to the ab plane": 19, "at 11° from the normal to the bc plane": 27}, "hole_density_of_states_mass_mₑ": 8.6, "effective_density_of_valence_states_at_300_K_per_cm3": 6.3e+20, "valence_top_at": "Γ", "distance_to_the_next_valence_band_eV": 0.22}, "ground_state": {"method": "r²SCAN+rVV10", "program": "dft", "energy_above_hull_meV_per_atom": 129, "magnetic_order": "none"}, "notes_on_the_results": {"notes": ["Electrons, whose edge lies at the zone-boundary point k = (0, 0.5, 0.5): 11.7 mₑ along a, 170 at 4° from b and 330 normal to the ab plane, with a harmonic mean of 31.7. Their density-of-states mass, with all bands and valleys, is 17.4 mₑ. At the edge's own wavevector, the next band lies 0.77 eV higher. Among the states within 0.1 eV of the edge, that vertical distance falls to about 0.49 eV.", "The remaining notes are on the crystal's structure and ground state.", "Its volume ends 6% smaller than in the measured structure from which it began. The calculation leaves out thermal and zero-point expansion."], "on_the_method": {"known_error": "We have no test on crystals of molecules or on bands as narrow as its electrons' and holes', whose masses depend strongly on the functional, and whose real carriers often hop as small polarons."}}, "run_times": {"this_property": ["r²SCAN+rVV10 single point with band energies, 4 runs (42 atoms, 24 k-points): from 12 s (bands at 76 k-points) to 64 s (bands at 320 k-points) on 16 vCPUs, summing to 3.0 min.", "BoltzTraP2, band interpolation and Boltzmann transport (42 atoms, 3 bands, 343 irreducible k-points): 3 s on 4 vCPUs (AMD EPYC).", "Together these used 49 vCPU-minutes."]}}